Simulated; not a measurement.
{"formula": "Ca2RhPdSn4", "space_group": "Amm2", "property": "relaxed structure and formation energy", "method": {"name": "r²SCAN", "program": "dft", "known_error": "On alloys and other crystals with few anions or none in our tests, it missed measured formation enthalpies by 0.05 eV per atom and volumes by 1.5% on average. Its competing phases and elements may have used one too. Put on one zero, their energies agreed within 0.13 meV per atom in nine of ten, but about one magnetic run in fifty ended in another state."}, "notes": ["A learned potential took the relaxation's first steps, and DFT finished it. No distortion of lower symmetry was looked for, except any that an order of spins or orbitals brings, so the crystal may be unstable against one.", "The values with spin–orbit coupling rest on a further run, with no atom moved. All the others leave it out.", "The hull is built from a list of measured and predicted phases of these elements, in the same method. Most of those were relaxed by a learned potential and then loosely by DFT, which in a few left the potential's cell as it was.", "In our tests the cohesive energies of 22 transition metals missed by 0.4 eV per atom on average, and a compound carries its elements' errors in proportion.", "The states at the Fermi level are averaged over about 0.1 eV.", "A label such as Ca1 counts that element's sites, in the structure's order.", "Our list of phases has no other structure of this formula, so none was compared.", "r²SCAN puts grey tin, the reference for Sn, about 0.1 eV per atom too far below white tin, the metal (against the real difference in Mehl et al., arXiv:2010.07168). So a metal's formation energy can be about 0.1 eV too high for each Sn atom, as our fit to measured intermetallics also finds, with a wide scatter. That changes its energy above the hull only where elemental Sn is a competing phase."], "structure": {"cell": {"a": 7.496, "b": 4.399, "c": 11.013}, "sites": [["Ca", "2a", 0, 0, 0], ["Ca", "2b", 0.5, 0, 0.1345], ["Rh", "2a", 0, 0, 0.2744], ["Pd", "2b", 0.5, 0, 0.859], ["Sn", "4c", 0.2005, 0, 0.7108], ["Sn", "4c", 0.2935, 0, 0.4224]], "relaxed_in": "r²SCAN", "before_relaxation": {"source": "a calculated one from the Open Quantum Materials Database", "space_group": "Amm2", "cell": {"a": 7.671, "b": 4.384, "c": 11.041}, "sites": [["Ca", "2a", 0, 0, 0], ["Ca", "2b", 0.5, 0, 0.1342], ["Rh", "2a", 0, 0, 0.2774], ["Pd", "2b", 0.5, 0, 0.8563], ["Sn", "4c", 0.1998, 0, 0.7106], ["Sn", "4c", 0.2935, 0, 0.4235]]}}, "values": {"formation_energy_eV_per_atom": -0.69, "energy_above_hull_meV_per_atom": 1, "cohesive_energy_eV_per_atom": 4.03, "band_gap_eV": 0.0, "states_at_fermi_level_per_eV_per_atom": 0.38, "unenhanced_sommerfeld_coefficient_mJ_per_K2_per_mol_of_atoms": 0.89, "density_g_per_cm3": 6.99, "volume_Å3_per_atom": 22.7, "magnetic_order": "none", "formation_energy_with_spin_orbit_eV_per_atom": -0.687, "band_gap_with_spin_orbit_eV": 0.0, "states_at_fermi_level_with_spin_orbit_per_eV_per_atom": 0.38, "dimensions_of_bonding": 3, "is_polar": true, "nearest_neighbours_Å": {"Rh–Sn": 2.74, "Pd–Sn": 2.78, "Ca–Rh": 3.02, "Ca–Pd": 3.03}, "neighbours": {"Ca1": "3 Rh (1 at 3.02 and 2 at 3.32 Å) and 10 Sn (4 at 3.23, 2 at 3.52 and 4 at 3.53 Å)", "Ca2": "3 Pd (1 at 3.03 and 2 at 3.31 Å) and 10 Sn (4 at 3.25, 2 at 3.53 and 4 at 3.56 Å)", "Rh": "6 Sn (2 at 2.74 and 4 at 2.75 Å) and 3 Ca (1 at 3.02 and 2 at 3.32 Å)", "Pd": "6 Sn at 2.78 Å and 3 Ca (1 at 3.03 and 2 at 3.31 Å)", "Sn1": "2 Rh at 2.75 Å, 1 Pd at 2.78 Å, 4 Sn (1 at 3.01, 1 at 3.25 and 2 at 3.28 Å) and 5 Ca (2 at 3.25, 1 at 3.52 and 2 at 3.53 Å)", "Sn2": "1 Rh at 2.74 Å, 2 Pd at 2.78 Å, 4 Sn (1 at 3.10, 1 at 3.25 and 2 at 3.28 Å) and 5 Ca (2 at 3.23, 1 at 3.53 and 2 at 3.56 Å)"}, "lowest_mixture_of_other_formulas": [{"formula": "CaPdSn2", "space_group": "Cmcm", "share_of_atoms": 0.5, "formation_energy_eV_per_atom": -0.685, "structure_is_from": "the Materials Project"}, {"formula": "CaRhSn2", "space_group": "Cmcm", "share_of_atoms": 0.5, "formation_energy_eV_per_atom": -0.697, "structure_is_from": "the Materials Project"}], "energy_above_that_mixture_meV_per_atom": 1}, "notes_on_the_results": {"notes": ["The formation energy is relative to fcc Ca, fcc Rh, fcc Pd (ferromagnetic in r²SCAN, unlike the real metal; the moments lower that metal by about 10 meV per Pd atom) and grey Sn.", "No lower state came from starting with parallel or opposed spins."]}, "run_times": {"relaxation_and_ground_state": ["The learned potential PET-MAD, first guess at the structure, which DFT may not use (8 atoms): 9 s on 4 vCPUs (Intel Xeon).", "r²SCAN single point, 5 runs (8 atoms): from 16 s (192 k-points, light settings) to 36 s (540 k-points) on 4 vCPUs (AMD EPYC), summing to 2.0 min.", "r²SCAN single point, 4 runs (16 atoms, 96 k-points, spin-polarised, light settings): 21 to 32 s each on 16 vCPUs (AMD EPYC), summing to 1.8 min.", "r²SCAN relaxation, 2 runs (8 atoms, 5 steps): 16 s (240 k-points) and 24 s (540 k-points) on 16 vCPUs (AMD EPYC).", "r²SCAN single point with band energies (8 atoms, 240 k-points, bands at 244 k-points): 26 s on 16 vCPUs (AMD EPYC).", "r²SCAN single point with density of states (8 atoms, 108 k-points, 864-point k-mesh for the density of states): 37 s on 4 vCPUs (AMD EPYC).", "r²SCAN+SOC single point with density of states (8 atoms, 108 k-points, 864-point k-mesh for the density of states): 48 s on 16 vCPUs (AMD EPYC).", "Together these used 70 vCPU-minutes."]}}